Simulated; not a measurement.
{"material": "amorphous Zr₀.₇Al₀.₃O₁.₃₅N₀.₃₄ on GaN", "family": "amorphous insulators on GaN and silicon carbide", "design": {"channel": "GaN", "host": "Zr", "guest": "Al", "share": 0.3, "nitrogen": 0.2}, "what": "one periodic stack of amorphous Zr₀.₇Al₀.₃O₁.₃₅N₀.₃₄ and GaN(0001), with two interfaces", "formula": "Al13Ga120Zr30H18N137O63", "method": "Quenched from the melt with the learned potential PET-MAD, and partly relaxed in r²SCAN with the channel's inner planes held. The barriers use this stack's line-up, HSE06 edges for the channel, and dielectric-dependent PBE0 edges for the vibrating glass. The channel is two mirrored halves, whose backs are capped with hydrogen and face each other across a gap.", "check_against_measurements": {"summary": "Barriers for holes were compared with 18 photoemission values from three groups, mostly of simple oxides on GaN. A change of insulator within one group's values was 0.63 eV off, against 1.03 eV for predicting no change, but among the metal oxides alone it was hardly better than predicting no change. Barriers for electrons failed the same check (1.6 eV off, no better than no change), and oxynitrides, the interface's own dipole and the other properties are unchecked.", "properties": {"barrier for holes": {"bar": "missed, with an error in a change of 0.63 eV, where 0.5 was allowed and predicting no change gives 1.03", "least_change_taken_as_resolved": "0.65 eV"}}, "failed": {"barrier for electrons": "an error in a change of 1.63 eV, against a bar of 0.50 and 1.60 for predicting no change"}}, "known_limit": "Against 12 measured cases on GaN and SiC, ten of this method's conduction edges were within about 0.8 eV, as often high as low. MgO's was about 3 eV too low, and that of an oxide of Al and Ti 1.5 eV too high. So a change in the barrier for electrons between insulators was no better than predicting none.", "caveats": ["By our own rule, a cell is partly crystallised if its cations' strongest Bragg peak is over half a perfect crystal's. Glassy ones have 0.15 to 0.4 of it, and some lie between.", "The hybrid's gaps of these glasses can miss those of real films by about 2 eV either way. Silica's is 9.9 eV against a measured 8.9 (Afanas'ev and Stesmans, 2000), and MgO's barriers on GaN are 2.3 eV for holes and 0.1 for electrons, against a measured 1.2 and 2.8 (Supardan and colleagues, 2019)."], "against_photoemission": "This very pair wasn't compared. In the check's ZrO₂ on GaN, the insulator's conduction edge over the channel's valence edge is 0.32 eV below one group's measured value, and the barrier for holes is 0.75 eV above one group's measured value. Nitrogen moves the valence edge, and this design may miss by another amount.", "quench_ps": 13.8, "partly_crystallised": false, "strongest_bragg_peak_of_the_cations": 0.253, "barriers_ev": {"electrons": 1.152, "holes": 0.175}, "r2scan_gap_at_one_k_point_ev": 1.718, "largest_force_left_ev_angstrom": 0.049, "structure_from_learned_potential": {"lattice_angstrom": [[9.567, 5.524, 0.0], [-9.567, 5.524, 0.0], [0.0, 0.0, 46.866]], "sites_fractional": [["Ga", 0.9985, 0.5023, 0.598], ["Ga", 0.169, 0.8354, 0.6002], ["Ga", 0.0027, 0.0006, 0.5967], ["Ga", 0.1635, 0.3352, 0.6006], ["Ga", 0.3316, 0.6644, 0.5982], ["Ga", 0.3338, 0.1674, 0.5972], ["Ga", 0.5001, 0.5003, 0.5983], ["Ga", 0.6666, 0.8298, 0.597], ["Ga", 0.5029, 0.0013, 0.5983], ["Ga", 0.6642, 0.3327, 0.5988], ["Ga", 0.8309, 0.6659, 0.5985], ["Ga", 0.8317, 0.1629, 0.5971], ["N", 0.1661, 0.6685, 0.5849], ["N", 0.3347, 0.9998, 0.5852], ["N", 0.1668, 0.1707, 0.5853], ["N", 0.3315, 0.4979, 0.5857], ["N", 0.5003, 0.8327, 0.5852], ["N", 0.4987, 0.3339, 0.5844], ["N", 0.6662, 0.664, 0.584], ["N", 0.8345, 0.9975, 0.5842], ["N", 0.6667, 0.1664, 0.5845], ["N", 0.8309, 0.4997, 0.5852], ["N", 0.0009, 0.8318, 0.5855], ["N", 0.9973, 0.3337, 0.5855], ["Ga", 0.1666, 0.6672, 0.5433], ["Ga", 0.3334, 0.9996, 0.5433], ["Ga", 0.1669, 0.1681, 0.5433], ["Ga", 0.333, 0.4994, 0.5436], ["Ga", 0.4999, 0.8333, 0.5432], ["Ga", 0.5002, 0.3337, 0.543], ["Ga", 0.6667, 0.6659, 0.5428], ["Ga", 0.8335, 0.9996, 0.5427], ["Ga", 0.6664, 0.1667, 0.543], ["Ga", 0.8328, 0.4998, 0.5433], ["Ga", 0.0003, 0.8326, 0.5434], ["Ga", 0.0001, 0.3336, 0.5434], ["N", 0.0, 0.5, 0.5296], ["N", 0.1667, 0.8333, 0.5296], ["N", 0.0, 0.0, 0.5296], ["N", 0.1667, 0.3333, 0.5296], ["N", 0.3333, 0.6667, 0.5296], ["N", 0.3333, 0.1667, 0.5296], ["N", 0.5, 0.5, 0.5296], ["N", 0.6667, 0.8333, 0.5296], ["N", 0.5, 0.0, 0.5296], ["N", 0.6667, 0.3333, 0.5296], ["N", 0.8333, 0.6667, 0.5296], ["N", 0.8333, 0.1667, 0.5296], ["Ga", 0.0, 0.5, 0.4878], ["Ga", 0.1667, 0.8333, 0.4878], ["Ga", 0.0, 0.0, 0.4878], ["Ga", 0.1667, 0.3333, 0.4878], ["Ga", 0.3333, 0.6667, 0.4878], ["Ga", 0.3333, 0.1667, 0.4878], ["Ga", 0.5, 0.5, 0.4878], ["Ga", 0.6667, 0.8333, 0.4878], ["Ga", 0.5, 0.0, 0.4878], ["Ga", 0.6667, 0.3333, 0.4878], ["Ga", 0.8333, 0.6667, 0.4878], ["Ga", 0.8333, 0.1667, 0.4878], ["N", 0.1667, 0.6667, 0.4742], ["N", 0.3333, 1.0, 0.4742], ["N", 0.1667, 0.1667, 0.4742], ["N", 0.3333, 0.5, 0.4742], ["N", 0.5, 0.8333, 0.4742], ["N", 0.5, 0.3333, 0.4742], ["N", 0.6667, 0.6667, 0.4742], ["N", 0.8333, 1.0, 0.4742], ["N", 0.6667, 0.1667, 0.4742], ["N", 0.8333, 0.5, 0.4742], ["N", 0.0, 0.8333, 0.4742], ["N", 1.0, 0.3333, 0.4742], ["Ga", 0.1667, 0.6667, 0.4324], ["Ga", 0.3333, 1.0, 0.4324], ["Ga", 0.1667, 0.1667, 0.4324], ["Ga", 0.3333, 0.5, 0.4324], ["Ga", 0.5, 0.8333, 0.4324], ["Ga", 0.5, 0.3333, 0.4324], ["Ga", 0.6667, 0.6667, 0.4324], ["Ga", 0.8333, 1.0, 0.4324], ["Ga", 0.6667, 0.1667, 0.4324], ["Ga", 0.8333, 0.5, 0.4324], ["Ga", 0.0, 0.8333, 0.4324], ["Ga", 1.0, 0.3333, 0.4324], ["N", 0.0, 0.5, 0.4188], ["N", 0.1667, 0.8333, 0.4188], ["N", 0.0, 0.0, 0.4188], ["N", 0.1667, 0.3333, 0.4188], ["N", 0.3333, 0.6667, 0.4188], ["N", 0.3333, 0.1667, 0.4188], ["N", 0.5, 0.5, 0.4188], ["N", 0.6667, 0.8333, 0.4188], ["N", 0.5, 0.0, 0.4188], ["N", 0.6667, 0.3333, 0.4188], ["N", 0.8333, 0.6667, 0.4188], ["N", 0.8333, 0.1667, 0.4188], ["Ga", 0.0, 0.5, 0.377], ["Ga", 0.1667, 0.8333, 0.377], ["Ga", 0.0, 0.0, 0.377], ["Ga", 0.1667, 0.3333, 0.377], ["Ga", 0.3333, 0.6667, 0.377], ["Ga", 0.3333, 0.1667, 0.377], ["Ga", 0.5, 0.5, 0.377], ["Ga", 0.6667, 0.8333, 0.377], ["Ga", 0.5, 0.0, 0.377], ["Ga", 0.6667, 0.3333, 0.377], ["Ga", 0.8333, 0.6667, 0.377], ["Ga", 0.8333, 0.1667, 0.377], ["N", 0.1667, 0.6667, 0.3634], ["N", 0.3333, 1.0, 0.3634], ["N", 0.1667, 0.1667, 0.3634], ["N", 0.3333, 0.5, 0.3634], ["N", 0.5, 0.8333, 0.3634], ["N", 0.5, 0.3333, 0.3634], ["N", 0.6667, 0.6667, 0.3634], ["N", 0.8333, 1.0, 0.3634], ["N", 0.6667, 0.1667, 0.3634], ["N", 0.8333, 0.5, 0.3634], ["N", 0.0, 0.8333, 0.3634], ["N", 1.0, 0.3333, 0.3634], ["H", 0.3333, 1.0, 0.3416], ["H", 0.1667, 0.1667, 0.3416], ["H", 0.3333, 0.5, 0.3416], ["H", 0.5, 0.8333, 0.3416], ["H", 0.6667, 0.6667, 0.3416], ["H", 0.6667, 0.1667, 0.3416], ["H", 0.8333, 0.5, 0.3416], ["H", 0.0, 0.8333, 0.3416], ["H", 1.0, 0.3333, 0.3416], ["Ga", 0.0013, 0.5053, 0.0018], ["Ga", 0.1712, 0.8348, 0.9981], ["Ga", 0.9997, 0.9983, 0.9951], ["Ga", 0.1701, 0.3334, 0.9959], ["Ga", 0.3315, 0.6664, 0.9971], ["Ga", 0.3332, 0.1684, 0.999], ["Ga", 0.499, 0.5045, 0.9999], ["Ga", 0.6674, 0.8322, 0.001], ["Ga", 0.5, 0.9972, 0.0019], ["Ga", 0.6688, 0.338, 0.0018], ["Ga", 0.8342, 0.6659, 0.9999], ["Ga", 0.8346, 0.1661, 0.007], ["N", 0.1697, 0.6694, 0.0138], ["N", 0.3346, 0.0026, 0.0139], ["N", 0.163, 0.1652, 0.0117], ["N", 0.3292, 0.4995, 0.0127], ["N", 0.4977, 0.8295, 0.0144], ["N", 0.4995, 0.3353, 0.0137], ["N", 0.6683, 0.6655, 0.014], ["N", 0.8389, 0.0015, 0.0139], ["N", 0.6677, 0.1682, 0.0138], ["N", 0.8346, 0.5016, 0.0153], ["N", 0.0019, 0.836, 0.0124], ["N", 0.0035, 0.3352, 0.0122], ["Ga", 0.1686, 0.6685, 0.0551], ["Ga", 0.3324, 0.0002, 0.0552], ["Ga", 0.1655, 0.1661, 0.0539], ["Ga", 0.3325, 0.5002, 0.0545], ["Ga", 0.4988, 0.8316, 0.0554], ["Ga", 0.499, 0.3336, 0.0553], ["Ga", 0.6669, 0.6657, 0.0554], ["Ga", 0.8349, 0.9982, 0.0559], ["Ga", 0.6653, 0.1668, 0.0564], ["Ga", 0.8337, 0.5011, 0.0562], ["Ga", 0.0009, 0.8343, 0.0543], ["Ga", 0.0032, 0.3355, 0.0556], ["N", 0.0, 0.5, 0.0691], ["N", 0.1667, 0.8333, 0.0691], ["N", 0.0, 0.0, 0.0691], ["N", 0.1667, 0.3333, 0.0691], ["N", 0.3333, 0.6667, 0.0691], ["N", 0.3333, 0.1667, 0.0691], ["N", 0.5, 0.5, 0.0691], ["N", 0.6667, 0.8333, 0.0691], ["N", 0.5, 0.0, 0.0691], ["N", 0.6667, 0.3333, 0.0691], ["N", 0.8333, 0.6667, 0.0691], ["N", 0.8333, 0.1667, 0.0691], ["Ga", 0.0, 0.5, 0.1108], ["Ga", 0.1667, 0.8333, 0.1108], ["Ga", 0.0, 0.0, 0.1108], ["Ga", 0.1667, 0.3333, 0.1108], ["Ga", 0.3333, 0.6667, 0.1108], ["Ga", 0.3333, 0.1667, 0.1108], ["Ga", 0.5, 0.5, 0.1108], ["Ga", 0.6667, 0.8333, 0.1108], ["Ga", 0.5, 0.0, 0.1108], ["Ga", 0.6667, 0.3333, 0.1108], ["Ga", 0.8333, 0.6667, 0.1108], ["Ga", 0.8333, 0.1667, 0.1108], ["N", 0.1667, 0.6667, 0.1245], ["N", 0.3333, 1.0, 0.1245], ["N", 0.1667, 0.1667, 0.1245], ["N", 0.3333, 0.5, 0.1245], ["N", 0.5, 0.8333, 0.1245], ["N", 0.5, 0.3333, 0.1245], ["N", 0.6667, 0.6667, 0.1245], ["N", 0.8333, 1.0, 0.1245], ["N", 0.6667, 0.1667, 0.1245], ["N", 0.8333, 0.5, 0.1245], ["N", 0.0, 0.8333, 0.1245], ["N", 1.0, 0.3333, 0.1245], ["Ga", 0.1667, 0.6667, 0.1663], ["Ga", 0.3333, 1.0, 0.1663], ["Ga", 0.1667, 0.1667, 0.1663], ["Ga", 0.3333, 0.5, 0.1663], ["Ga", 0.5, 0.8333, 0.1663], ["Ga", 0.5, 0.3333, 0.1663], ["Ga", 0.6667, 0.6667, 0.1663], ["Ga", 0.8333, 1.0, 0.1663], ["Ga", 0.6667, 0.1667, 0.1663], ["Ga", 0.8333, 0.5, 0.1663], ["Ga", 0.0, 0.8333, 0.1663], ["Ga", 1.0, 0.3333, 0.1663], ["N", 0.0, 0.5, 0.1799], ["N", 0.1667, 0.8333, 0.1799], ["N", 0.0, 0.0, 0.1799], ["N", 0.1667, 0.3333, 0.1799], ["N", 0.3333, 0.6667, 0.1799], ["N", 0.3333, 0.1667, 0.1799], ["N", 0.5, 0.5, 0.1799], ["N", 0.6667, 0.8333, 0.1799], ["N", 0.5, 0.0, 0.1799], ["N", 0.6667, 0.3333, 0.1799], ["N", 0.8333, 0.6667, 0.1799], ["N", 0.8333, 0.1667, 0.1799], ["Ga", 0.0, 0.5, 0.2217], ["Ga", 0.1667, 0.8333, 0.2217], ["Ga", 0.0, 0.0, 0.2217], ["Ga", 0.1667, 0.3333, 0.2217], ["Ga", 0.3333, 0.6667, 0.2217], ["Ga", 0.3333, 0.1667, 0.2217], ["Ga", 0.5, 0.5, 0.2217], ["Ga", 0.6667, 0.8333, 0.2217], ["Ga", 0.5, 0.0, 0.2217], ["Ga", 0.6667, 0.3333, 0.2217], ["Ga", 0.8333, 0.6667, 0.2217], ["Ga", 0.8333, 0.1667, 0.2217], ["N", 0.1667, 0.6667, 0.2353], ["N", 0.3333, 1.0, 0.2353], ["N", 0.1667, 0.1667, 0.2353], ["N", 0.3333, 0.5, 0.2353], ["N", 0.5, 0.8333, 0.2353], ["N", 0.5, 0.3333, 0.2353], ["N", 0.6667, 0.6667, 0.2353], ["N", 0.8333, 1.0, 0.2353], ["N", 0.6667, 0.1667, 0.2353], ["N", 0.8333, 0.5, 0.2353], ["N", 0.0, 0.8333, 0.2353], ["N", 1.0, 0.3333, 0.2353], ["H", 0.3333, 1.0, 0.2571], ["H", 0.1667, 0.1667, 0.2571], ["H", 0.3333, 0.5, 0.2571], ["H", 0.5, 0.8333, 0.2571], ["H", 0.6667, 0.6667, 0.2571], ["H", 0.6667, 0.1667, 0.2571], ["H", 0.8333, 0.5, 0.2571], ["H", 0.0, 0.8333, 0.2571], ["H", 1.0, 0.3333, 0.2571], ["O", 0.4558, 0.7894, 0.6999], ["N", 0.6743, 0.8488, 0.9626], ["O", 0.8646, 0.313, 0.6811], ["N", 0.1796, 0.8528, 0.6417], ["Zr", 0.992, 0.4139, 0.8806], ["O", 0.8582, 0.6626, 0.9605], ["Zr", 0.9931, 0.6814, 0.6627], ["Zr", 0.4915, 0.3249, 0.6622], ["O", 0.2872, 0.648, 0.8252], ["O", 0.9813, 0.2601, 0.8527], ["O", 0.8314, 0.7026, 0.8604], ["O", 0.004, 0.0546, 0.693], ["O", 0.5338, 0.6523, 0.8457], ["O", 0.0993, 0.1794, 0.8919], ["Zr", 0.1263, 0.1974, 0.8483], ["O", 1.0, 0.7157, 0.9139], ["Zr", 0.1691, 0.025, 0.6641], ["Zr", 0.1718, 0.2307, 0.7217], ["N", 0.6379, 0.306, 0.6383], ["O", 0.7605, 0.8449, 0.7961], ["O", 0.7988, 0.785, 0.9104], ["O", 0.9991, 0.5249, 0.638], ["O", 0.3616, 0.3511, 0.9129], ["Al", 0.4288, 0.927, 0.8728], ["Zr", 0.1686, 0.1669, 0.9293], ["O", 0.4094, 0.9029, 0.9096], ["O", 0.747, 0.2464, 0.8661], ["Zr", 0.5196, 0.8388, 0.9389], ["Al", 0.7014, 0.3432, 0.7675], ["Zr", 0.7757, 0.0985, 0.8435], ["O", 0.0914, 0.3442, 0.7039], ["O", 0.3187, 0.934, 0.6958], ["O", 0.7392, 0.0406, 0.6893], ["Zr", 0.6716, 0.1745, 0.6619], ["O", 0.3247, 0.3688, 0.7451], ["O", 0.7037, 0.9493, 0.9111], ["Zr", 0.6527, 0.841, 0.7189], ["N", 0.1804, 0.5256, 0.9036], ["O", 0.9077, 0.5705, 0.6971], ["Al", 0.4893, 0.4785, 0.8341], ["Zr", 0.6558, 0.7933, 0.8806], ["O", 0.907, 0.4421, 0.9147], ["N", 0.5619, 0.9073, 0.8551], ["O", 0.4184, 0.0836, 0.8643], ["N", 0.176, 0.8392, 0.9574], ["O", 0.8584, 0.6882, 0.8039], ["O", 0.6838, 0.3681, 0.963], ["O", 0.4681, 0.8244, 0.7942], ["Al", 0.836, 0.659, 0.8967], ["O", 0.8206, 0.9432, 0.856], ["O", 0.1546, 0.761, 0.8045], ["N", 0.5346, 0.1833, 0.7589], ["O", 0.3245, 0.1682, 0.637], ["Zr", 0.5889, 0.2737, 0.8764], ["N", 0.3202, 0.6615, 0.956], ["Al", 0.0074, 0.8181, 0.945], ["O", 0.1138, 0.9939, 0.8499], ["Zr", 0.9172, 0.8743, 0.8294], ["Zr", 0.8654, 0.0436, 0.7803], ["N", 0.9951, 0.0814, 0.8131], ["O", 0.5237, 0.5083, 0.6379], ["O", 0.989, 0.5158, 0.9629], ["Zr", 0.7268, 0.4309, 0.7101], ["O", 0.3026, 0.2026, 0.6911], ["O", 0.8083, 0.1226, 0.6361], ["O", 0.0133, 0.0078, 0.6374], ["Zr", 0.3935, 0.0987, 0.7261], ["O", 0.3627, 0.9122, 0.7495], ["Zr", 0.8131, 0.5247, 0.8315], ["N", 0.7045, 0.0154, 0.7443], ["O", 0.6877, 0.8111, 0.6358], ["N", 0.9898, 0.9797, 0.9521], ["N", 0.6078, 0.4218, 0.8485], ["N", 0.9906, 0.5502, 0.8522], ["O", 0.6285, 0.509, 0.6846], ["O", 0.2155, 0.0179, 0.9079], ["O", 0.7061, 0.4949, 0.7499], ["O", 0.7778, 0.3981, 0.7997], ["Zr", 0.5706, 0.0229, 0.7734], ["O", 0.3106, 0.3499, 0.836], ["Al", 0.6703, 0.6518, 0.6573], ["Zr", 0.3263, 0.509, 0.9282], ["O", 0.5316, 0.5381, 0.7959], ["Al", 0.8082, 0.9081, 0.9362], ["Al", 0.4736, 0.7598, 0.8302], ["O", 0.1715, 0.3253, 0.9555], ["Zr", 0.8349, 0.9788, 0.6597], ["N", 0.5618, 0.673, 0.7454], ["Al", 0.155, 0.6898, 0.8385], ["Zr", 0.8622, 0.2025, 0.7197], ["Zr", 0.7261, 0.6778, 0.7713], ["Al", 0.2801, 0.7312, 0.7907], ["O", 0.3205, 0.6678, 0.6373], ["O", 0.7373, 0.792, 0.6848], ["N", 0.7369, 0.1024, 0.8015], ["Zr", 0.5135, 0.3595, 0.9394], ["O", 0.4837, 0.5033, 0.9605], ["O", 0.0393, 0.8471, 0.6899], ["O", 0.2445, 0.8283, 0.8634], ["N", 0.5643, 0.2262, 0.6942], ["O", 0.1379, 0.3502, 0.6395], ["O", 0.5173, 0.2016, 0.9159], ["Zr", 0.1315, 0.6355, 0.9331], ["Al", 0.2304, 0.9799, 0.8722], ["Zr", 0.3442, 0.8278, 0.6591], ["O", 0.8086, 0.3291, 0.7389], ["O", 0.1692, 0.0432, 0.7344], ["Zr", 0.3983, 0.5421, 0.7669], ["O", 0.2648, 0.6303, 0.7588], ["N", 0.3421, 0.1792, 0.9586], ["Zr", 0.3567, 0.0173, 0.9384], ["O", 0.4945, 0.6799, 0.909], ["O", 0.508, 0.9931, 0.6395], ["O", 0.8534, 0.8466, 0.7411], ["O", 0.1727, 0.6493, 0.6856], ["O", 0.8282, 0.6679, 0.6396], ["Al", 0.8288, 0.4924, 0.9427], ["Zr", 0.292, 0.7544, 0.722], ["Zr", 0.0758, 0.4371, 0.6672], ["O", 0.7071, 0.4937, 0.9123], ["O", 0.9945, 0.1718, 0.7465], ["O", 0.498, 0.9907, 0.9626], ["Al", 0.0009, 0.9256, 0.7187]]}, "structure_after_r2scan": {"lattice_angstrom": [[9.567, 5.524, 0.0], [-9.567, 5.524, 0.0], [0.0, 0.0, 46.866]], "sites_fractional": [["Ga", 0.9983, 0.5012, 0.5984], ["Ga", 0.17, 0.8349, 0.6007], ["Ga", 0.0027, 0.9999, 0.5969], ["Ga", 0.1636, 0.3348, 0.6008], ["Ga", 0.3321, 0.6639, 0.5983], ["Ga", 0.3338, 0.1673, 0.5977], ["Ga", 0.5005, 0.4997, 0.599], ["Ga", 0.6668, 0.8288, 0.5973], ["Ga", 0.5029, 0.9998, 0.5986], ["Ga", 0.6636, 0.3311, 0.5993], ["Ga", 0.8318, 0.6654, 0.5987], ["Ga", 0.8326, 0.1627, 0.5977], ["N", 0.1661, 0.6674, 0.5851], ["N", 0.3355, 0.0001, 0.5854], ["N", 0.1668, 0.1701, 0.5853], ["N", 0.3322, 0.4972, 0.5858], ["N", 0.5009, 0.8321, 0.5851], ["N", 0.4987, 0.3334, 0.5846], ["N", 0.6667, 0.6631, 0.5841], ["N", 0.8346, 0.9972, 0.5843], ["N", 0.6671, 0.1651, 0.5847], ["N", 0.8309, 0.4988, 0.5854], ["N", 0.0016, 0.8315, 0.5855], ["N", 0.9977, 0.3334, 0.5855], ["Ga", 0.1665, 0.6672, 0.5436], ["Ga", 0.3335, 0.9997, 0.5435], ["Ga", 0.167, 0.1682, 0.5434], ["Ga", 0.3331, 0.4992, 0.5438], ["Ga", 0.5, 0.8333, 0.5433], ["Ga", 0.5002, 0.3338, 0.5433], ["Ga", 0.6667, 0.6658, 0.5429], ["Ga", 0.8335, 0.9997, 0.5429], ["Ga", 0.6665, 0.1666, 0.5433], ["Ga", 0.8328, 0.4997, 0.5436], ["Ga", 0.0004, 0.8326, 0.5435], ["Ga", 0.0001, 0.3336, 0.5436], ["N", 0.0, 0.5, 0.5296], ["N", 0.1667, 0.8333, 0.5296], ["N", 0.0, 0.0, 0.5296], ["N", 0.1667, 0.3333, 0.5296], ["N", 0.3333, 0.6667, 0.5296], ["N", 0.3333, 0.1667, 0.5296], ["N", 0.5, 0.5, 0.5296], ["N", 0.6667, 0.8333, 0.5296], ["N", 0.5, 0.0, 0.5296], ["N", 0.6667, 0.3333, 0.5296], ["N", 0.8333, 0.6667, 0.5296], ["N", 0.8333, 0.1667, 0.5296], ["Ga", 0.0, 0.5, 0.4878], ["Ga", 0.1667, 0.8333, 0.4878], ["Ga", 0.0, 0.0, 0.4878], ["Ga", 0.1667, 0.3333, 0.4878], ["Ga", 0.3333, 0.6667, 0.4878], ["Ga", 0.3333, 0.1667, 0.4878], ["Ga", 0.5, 0.5, 0.4878], ["Ga", 0.6667, 0.8333, 0.4878], ["Ga", 0.5, 0.0, 0.4878], ["Ga", 0.6667, 0.3333, 0.4878], ["Ga", 0.8333, 0.6667, 0.4878], ["Ga", 0.8333, 0.1667, 0.4878], ["N", 0.1667, 0.6667, 0.4742], ["N", 0.3333, 1.0, 0.4742], ["N", 0.1667, 0.1667, 0.4742], ["N", 0.3333, 0.5, 0.4742], ["N", 0.5, 0.8333, 0.4742], ["N", 0.5, 0.3333, 0.4742], ["N", 0.6667, 0.6667, 0.4742], ["N", 0.8333, 1.0, 0.4742], ["N", 0.6667, 0.1667, 0.4742], ["N", 0.8333, 0.5, 0.4742], ["N", 0.0, 0.8333, 0.4742], ["N", 1.0, 0.3333, 0.4742], ["Ga", 0.1667, 0.6667, 0.4324], ["Ga", 0.3333, 1.0, 0.4324], ["Ga", 0.1667, 0.1667, 0.4324], ["Ga", 0.3333, 0.5, 0.4324], ["Ga", 0.5, 0.8333, 0.4324], ["Ga", 0.5, 0.3333, 0.4324], ["Ga", 0.6667, 0.6667, 0.4324], ["Ga", 0.8333, 1.0, 0.4324], ["Ga", 0.6667, 0.1667, 0.4324], ["Ga", 0.8333, 0.5, 0.4324], ["Ga", 0.0, 0.8333, 0.4324], ["Ga", 1.0, 0.3333, 0.4324], ["N", 0.0, 0.5, 0.4188], ["N", 0.1667, 0.8333, 0.4188], ["N", 0.0, 0.0, 0.4188], ["N", 0.1667, 0.3333, 0.4188], ["N", 0.3333, 0.6667, 0.4188], ["N", 0.3333, 0.1667, 0.4188], ["N", 0.5, 0.5, 0.4188], ["N", 0.6667, 0.8333, 0.4188], ["N", 0.5, 0.0, 0.4188], ["N", 0.6667, 0.3333, 0.4188], ["N", 0.8333, 0.6667, 0.4188], ["N", 0.8333, 0.1667, 0.4188], ["Ga", 0.0, 0.5, 0.377], ["Ga", 0.1667, 0.8333, 0.377], ["Ga", 0.0, 0.0, 0.377], ["Ga", 0.1667, 0.3333, 0.377], ["Ga", 0.3333, 0.6667, 0.377], ["Ga", 0.3333, 0.1667, 0.377], ["Ga", 0.5, 0.5, 0.377], ["Ga", 0.6667, 0.8333, 0.377], ["Ga", 0.5, 0.0, 0.377], ["Ga", 0.6667, 0.3333, 0.377], ["Ga", 0.8333, 0.6667, 0.377], ["Ga", 0.8333, 0.1667, 0.377], ["N", 0.1667, 0.6667, 0.3634], ["N", 0.3333, 1.0, 0.3634], ["N", 0.1667, 0.1667, 0.3634], ["N", 0.3333, 0.5, 0.3634], ["N", 0.5, 0.8333, 0.3634], ["N", 0.5, 0.3333, 0.3634], ["N", 0.6667, 0.6667, 0.3634], ["N", 0.8333, 1.0, 0.3634], ["N", 0.6667, 0.1667, 0.3634], ["N", 0.8333, 0.5, 0.3634], ["N", 0.0, 0.8333, 0.3634], ["N", 1.0, 0.3333, 0.3634], ["H", 0.3333, 1.0, 0.3416], ["H", 0.1667, 0.1667, 0.3416], ["H", 0.3333, 0.5, 0.3416], ["H", 0.5, 0.8333, 0.3416], ["H", 0.6667, 0.6667, 0.3416], ["H", 0.6667, 0.1667, 0.3416], ["H", 0.8333, 0.5, 0.3416], ["H", 0.0, 0.8333, 0.3416], ["H", 1.0, 0.3333, 0.3416], ["Ga", 0.0007, 0.5056, 0.0015], ["Ga", 0.1709, 0.8354, 0.9983], ["Ga", 0.9987, 0.9987, 0.9954], ["Ga", 0.1694, 0.3328, 0.9963], ["Ga", 0.3301, 0.6659, 0.9971], ["Ga", 0.3337, 0.1694, 0.9987], ["Ga", 0.4986, 0.504, 0.9999], ["Ga", 0.6668, 0.8326, 0.0007], ["Ga", 0.4992, 0.9973, 0.0019], ["Ga", 0.6681, 0.3385, 0.0017], ["Ga", 0.8346, 0.667, 0.0003], ["Ga", 0.8341, 0.1664, 0.0067], ["N", 0.1688, 0.6693, 0.0139], ["N", 0.3348, 0.0033, 0.0139], ["N", 0.1631, 0.1653, 0.0118], ["N", 0.3291, 0.4993, 0.0127], ["N", 0.4972, 0.8297, 0.0142], ["N", 0.4995, 0.3359, 0.0139], ["N", 0.668, 0.666, 0.0139], ["N", 0.8382, 0.0018, 0.014], ["N", 0.6673, 0.1686, 0.0137], ["N", 0.8344, 0.5018, 0.0153], ["N", 0.002, 0.8369, 0.0126], ["N", 0.0032, 0.3357, 0.0122], ["Ga", 0.1685, 0.6685, 0.055], ["Ga", 0.3324, 0.0004, 0.0551], ["Ga", 0.1656, 0.1661, 0.0539], ["Ga", 0.3325, 0.5003, 0.0544], ["Ga", 0.4986, 0.8315, 0.0553], ["Ga", 0.4989, 0.3336, 0.0552], ["Ga", 0.6668, 0.6658, 0.0552], ["Ga", 0.8349, 0.9983, 0.0558], ["Ga", 0.6652, 0.1668, 0.0562], ["Ga", 0.8337, 0.5011, 0.056], ["Ga", 0.0009, 0.8345, 0.0543], ["Ga", 0.0032, 0.3356, 0.0554], ["N", 0.0, 0.5, 0.0691], ["N", 0.1667, 0.8333, 0.0691], ["N", 0.0, 0.0, 0.0691], ["N", 0.1667, 0.3333, 0.0691], ["N", 0.3333, 0.6667, 0.0691], ["N", 0.3333, 0.1667, 0.0691], ["N", 0.5, 0.5, 0.0691], ["N", 0.6667, 0.8333, 0.0691], ["N", 0.5, 0.0, 0.0691], ["N", 0.6667, 0.3333, 0.0691], ["N", 0.8333, 0.6667, 0.0691], ["N", 0.8333, 0.1667, 0.0691], ["Ga", 0.0, 0.5, 0.1108], ["Ga", 0.1667, 0.8333, 0.1108], ["Ga", 0.0, 0.0, 0.1108], ["Ga", 0.1667, 0.3333, 0.1108], ["Ga", 0.3333, 0.6667, 0.1108], ["Ga", 0.3333, 0.1667, 0.1108], ["Ga", 0.5, 0.5, 0.1108], ["Ga", 0.6667, 0.8333, 0.1108], ["Ga", 0.5, 0.0, 0.1108], ["Ga", 0.6667, 0.3333, 0.1108], ["Ga", 0.8333, 0.6667, 0.1108], ["Ga", 0.8333, 0.1667, 0.1108], ["N", 0.1667, 0.6667, 0.1245], ["N", 0.3333, 1.0, 0.1245], ["N", 0.1667, 0.1667, 0.1245], ["N", 0.3333, 0.5, 0.1245], ["N", 0.5, 0.8333, 0.1245], ["N", 0.5, 0.3333, 0.1245], ["N", 0.6667, 0.6667, 0.1245], ["N", 0.8333, 1.0, 0.1245], ["N", 0.6667, 0.1667, 0.1245], ["N", 0.8333, 0.5, 0.1245], ["N", 0.0, 0.8333, 0.1245], ["N", 1.0, 0.3333, 0.1245], ["Ga", 0.1667, 0.6667, 0.1663], ["Ga", 0.3333, 1.0, 0.1663], ["Ga", 0.1667, 0.1667, 0.1663], ["Ga", 0.3333, 0.5, 0.1663], ["Ga", 0.5, 0.8333, 0.1663], ["Ga", 0.5, 0.3333, 0.1663], ["Ga", 0.6667, 0.6667, 0.1663], ["Ga", 0.8333, 1.0, 0.1663], ["Ga", 0.6667, 0.1667, 0.1663], ["Ga", 0.8333, 0.5, 0.1663], ["Ga", 0.0, 0.8333, 0.1663], ["Ga", 1.0, 0.3333, 0.1663], ["N", 0.0, 0.5, 0.1799], ["N", 0.1667, 0.8333, 0.1799], ["N", 0.0, 0.0, 0.1799], ["N", 0.1667, 0.3333, 0.1799], ["N", 0.3333, 0.6667, 0.1799], ["N", 0.3333, 0.1667, 0.1799], ["N", 0.5, 0.5, 0.1799], ["N", 0.6667, 0.8333, 0.1799], ["N", 0.5, 0.0, 0.1799], ["N", 0.6667, 0.3333, 0.1799], ["N", 0.8333, 0.6667, 0.1799], ["N", 0.8333, 0.1667, 0.1799], ["Ga", 0.0, 0.5, 0.2217], ["Ga", 0.1667, 0.8333, 0.2217], ["Ga", 0.0, 0.0, 0.2217], ["Ga", 0.1667, 0.3333, 0.2217], ["Ga", 0.3333, 0.6667, 0.2217], ["Ga", 0.3333, 0.1667, 0.2217], ["Ga", 0.5, 0.5, 0.2217], ["Ga", 0.6667, 0.8333, 0.2217], ["Ga", 0.5, 0.0, 0.2217], ["Ga", 0.6667, 0.3333, 0.2217], ["Ga", 0.8333, 0.6667, 0.2217], ["Ga", 0.8333, 0.1667, 0.2217], ["N", 0.1667, 0.6667, 0.2353], ["N", 0.3333, 1.0, 0.2353], ["N", 0.1667, 0.1667, 0.2353], ["N", 0.3333, 0.5, 0.2353], ["N", 0.5, 0.8333, 0.2353], ["N", 0.5, 0.3333, 0.2353], ["N", 0.6667, 0.6667, 0.2353], ["N", 0.8333, 1.0, 0.2353], ["N", 0.6667, 0.1667, 0.2353], ["N", 0.8333, 0.5, 0.2353], ["N", 0.0, 0.8333, 0.2353], ["N", 1.0, 0.3333, 0.2353], ["H", 0.3333, 1.0, 0.2571], ["H", 0.1667, 0.1667, 0.2571], ["H", 0.3333, 0.5, 0.2571], ["H", 0.5, 0.8333, 0.2571], ["H", 0.6667, 0.6667, 0.2571], ["H", 0.6667, 0.1667, 0.2571], ["H", 0.8333, 0.5, 0.2571], ["H", 0.0, 0.8333, 0.2571], ["H", 1.0, 0.3333, 0.2571], ["O", 0.4551, 0.7798, 0.7004], ["N", 0.6739, 0.852, 0.9624], ["O", 0.8564, 0.3154, 0.6831], ["N", 0.1817, 0.8506, 0.642], ["Zr", 0.9871, 0.4068, 0.8813], ["O", 0.8603, 0.6657, 0.9611], ["Zr", 0.995, 0.6793, 0.6632], ["Zr", 0.4922, 0.3222, 0.6633], ["O", 0.2819, 0.6427, 0.8247], ["O", 0.9732, 0.249, 0.8536], ["O", 0.8321, 0.6963, 0.8603], ["O", 0.0027, 0.0469, 0.6929], ["O", 0.5285, 0.6462, 0.8458], ["O", 0.0945, 0.1751, 0.8924], ["Zr", 0.1213, 0.1905, 0.8488], ["O", 0.9996, 0.7189, 0.9141], ["Zr", 0.1679, 0.0244, 0.664], ["Zr", 0.1684, 0.2242, 0.7223], ["N", 0.6357, 0.3011, 0.6385], ["O", 0.7607, 0.8376, 0.7955], ["O", 0.7979, 0.788, 0.9096], ["O", 0.9953, 0.5192, 0.6383], ["O", 0.358, 0.3504, 0.913], ["Al", 0.4167, 0.9138, 0.8727], ["Zr", 0.1671, 0.1653, 0.9296], ["O", 0.4036, 0.8986, 0.9098], ["O", 0.7368, 0.2362, 0.8654], ["Zr", 0.5172, 0.8387, 0.9389], ["Al", 0.6939, 0.3349, 0.7674], ["Zr", 0.7696, 0.0901, 0.8437], ["O", 0.0832, 0.331, 0.703], ["O", 0.3216, 0.9249, 0.6968], ["O", 0.7392, 0.0366, 0.6893], ["Zr", 0.6691, 0.1707, 0.6621], ["O", 0.3179, 0.3654, 0.7454], ["O", 0.6985, 0.9475, 0.9107], ["Zr", 0.6511, 0.8317, 0.719], ["N", 0.1755, 0.5223, 0.9041], ["O", 0.9157, 0.5755, 0.6984], ["Al", 0.4846, 0.4723, 0.8344], ["Zr", 0.648, 0.7883, 0.8807], ["O", 0.9017, 0.4428, 0.9144], ["N", 0.5531, 0.8986, 0.8553], ["O", 0.4031, 0.0677, 0.8633], ["N", 0.176, 0.8409, 0.9579], ["O", 0.852, 0.6767, 0.8041], ["O", 0.6821, 0.3686, 0.963], ["O", 0.4649, 0.8158, 0.794], ["Al", 0.8361, 0.6613, 0.8969], ["O", 0.8115, 0.9323, 0.8554], ["O", 0.1516, 0.7585, 0.8048], ["N", 0.5289, 0.1731, 0.7585], ["O", 0.3231, 0.1691, 0.6373], ["Zr", 0.573, 0.2547, 0.8742], ["N", 0.3172, 0.6607, 0.9561], ["Al", 0.008, 0.8207, 0.9453], ["O", 0.104, 0.9855, 0.8508], ["Zr", 0.9113, 0.8647, 0.8293], ["Zr", 0.863, 0.0369, 0.7807], ["N", 0.9918, 0.0748, 0.8132], ["O", 0.525, 0.5073, 0.6384], ["O", 0.9886, 0.5172, 0.9626], ["Zr", 0.7362, 0.424, 0.7096], ["O", 0.3017, 0.1961, 0.6918], ["O", 0.8139, 0.1267, 0.6368], ["O", 0.0129, 0.0055, 0.6373], ["Zr", 0.387, 0.0889, 0.7265], ["O", 0.352, 0.8985, 0.751], ["Zr", 0.8062, 0.5144, 0.832], ["N", 0.701, 0.0069, 0.7441], ["O", 0.6892, 0.8101, 0.6358], ["N", 0.9882, 0.9806, 0.9526], ["N", 0.6014, 0.4153, 0.8494], ["N", 0.9849, 0.5386, 0.8519], ["O", 0.6362, 0.5052, 0.6844], ["O", 0.2111, 0.0137, 0.9083], ["O", 0.7052, 0.4868, 0.749], ["O", 0.7638, 0.3863, 0.8001], ["Zr", 0.5673, 0.014, 0.7733], ["O", 0.3053, 0.3448, 0.8366], ["Al", 0.6734, 0.6483, 0.6574], ["Zr", 0.3222, 0.507, 0.9285], ["O", 0.5288, 0.5304, 0.7961], ["Al", 0.8066, 0.9092, 0.9356], ["Al", 0.4669, 0.7517, 0.8301], ["O", 0.169, 0.322, 0.9561], ["Zr", 0.8349, 0.976, 0.6598], ["N", 0.5584, 0.6668, 0.746], ["Al", 0.1484, 0.6805, 0.8382], ["Zr", 0.8581, 0.1948, 0.7202], ["Zr", 0.7241, 0.6676, 0.7712], ["Al", 0.2768, 0.7307, 0.7899], ["O", 0.325, 0.6681, 0.6372], ["O", 0.7393, 0.7876, 0.6845], ["N", 0.7303, 0.0919, 0.8015], ["Zr", 0.5165, 0.3639, 0.9379], ["O", 0.4828, 0.5008, 0.9608], ["O", 0.0443, 0.846, 0.6898], ["O", 0.2313, 0.8139, 0.8646], ["N", 0.5616, 0.22, 0.6939], ["O", 0.1378, 0.3486, 0.6396], ["O", 0.514, 0.2026, 0.9147], ["Zr", 0.1302, 0.6377, 0.9327], ["Al", 0.2172, 0.9658, 0.8728], ["Zr", 0.3473, 0.8248, 0.6598], ["O", 0.8061, 0.3201, 0.7402], ["O", 0.165, 0.0367, 0.7349], ["Zr", 0.3951, 0.5381, 0.7678], ["O", 0.2594, 0.6229, 0.759], ["N", 0.3439, 0.1799, 0.9584], ["Zr", 0.355, 0.0173, 0.9385], ["O", 0.4897, 0.6766, 0.9094], ["O", 0.5086, 0.9884, 0.6394], ["O", 0.8493, 0.8355, 0.7404], ["O", 0.1734, 0.6417, 0.6851], ["O", 0.8312, 0.6668, 0.6396], ["Al", 0.8279, 0.4956, 0.943], ["Zr", 0.2897, 0.7444, 0.7223], ["Zr", 0.0725, 0.4317, 0.6675], ["O", 0.7079, 0.5039, 0.9143], ["O", 0.9908, 0.1641, 0.7466], ["O", 0.4952, 0.9896, 0.9627], ["Al", 0.9987, 0.9179, 0.7186]]}, "definitions": "The barrier for holes is the channel's valence edge less the insulator's, and that for electrons is the insulator's conduction edge less the channel's. By our own rule, the glass's valence edge passes over one filled level for every 20 anions, which in oxides usually puts it 0.2 to 0.7 eV under the highest, and with nitrogen can put it further. Its conduction edge passes over up to as many empty levels that are spread over fewer than ten atoms.", "run_times": ["r²SCAN and HSE06 on the channel's crystal (4 atoms): 11 s on 16 vCPUs (Intel Xeon).", "melt, quench and vibrations of the glass with PET-MAD, 6 runs (107 atoms): 2,417 to 2,640 s each on 4 vCPUs (AMD EPYC).", "r²SCAN relaxation of the glass in the DFT code, 6 runs (107 atoms): 113 to 660 s each on 16 vCPUs (AMD EPYC, Intel Xeon).", "levels of the glass in the DFT code, once with HSE06 and twice with dielectric-dependent PBE0, 6 runs (107 atoms): 195 to 396 s each on 16 vCPUs (AMD EPYC).", "melt and quench of the insulator on the channel with PET-MAD, 10 runs (291 atoms): 698 to 1,657 s each on 16 vCPUs (AMD EPYC, Intel Xeon).", "r²SCAN relaxation of the stack in the DFT code, 10 runs (381 atoms): 311 to 2,048 s each on 16 vCPUs (AMD EPYC, Intel Xeon)."]}